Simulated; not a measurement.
{"formula": "Rb2ThSnTe4", "space_group": "P2/m", "property": "effective masses", "method": {"name": "r²SCAN+rVV10 without spin–orbit coupling or phonons, as the bare bands' conductivity masses, averaged over each edge's carriers at 300 K", "program": "The DFT code and BoltzTraP2 26.3.1", "known_error": "We have no test on the bands of thorium, whose masses depend strongly on the functional."}, "notes": ["A carrier's mass is the harmonic mean over directions.", "The distance to the next band is the least at one k-point, among the states within 0.1 eV of the edge.", "In reality an actinide's 5f bands are much changed by spin–orbit coupling and by correlation, which are left out, so the figures for any edge that is made of them are only a rough guide.", "Coordinates of k are in the reciprocal axes of the conventional cell.", "The remaining notes are on the crystal's structure and ground state.", "Without spin–orbit coupling, a narrow gap in r²SCAN+rVV10 of a compound of Sb, Te, Hg or Tl can be too wide as well as too narrow."], "structure": {"cell": {"a": 8.081, "b": 4.626, "c": 8.73, "beta": 107.28}, "sites": [["Rb", "1a", 0, 0, 0], ["Rb", "1e", 0.5, 0.5, 0], ["Th", "1f", 0, 0.5, 0.5], ["Sn", "1g", 0.5, 0, 0.5], ["Te", "2m", 0.231, 0, 0.7045], ["Te", "2n", 0.257, 0.5, 0.2965]], "relaxed_in": "r²SCAN+rVV10", "starting_structure": "a calculated one from the Alexandria database"}, "values": {"electron_mass_mₑ": 0.83, "electron_masses_by_direction_mₑ": {"along b": 0.46, "along [101]": 0.73, "at 6° from [10−1]": 12}, "electron_density_of_states_mass_mₑ": 1.3, "effective_density_of_conduction_states_at_300_K_per_cm3": 3.8e+19, "conduction_bottom_at": "Γ", "distance_to_the_next_conduction_band_eV": 0.56, "hole_mass_mₑ": 0.74, "hole_masses_by_direction_mₑ": {"at 5° from a": 0.33, "along b": 1.4, "at 5° from the normal to the ab plane": 3.5}, "hole_density_of_states_mass_mₑ": 1.1, "effective_density_of_valence_states_at_300_K_per_cm3": 2.9e+19, "valence_top_at": "zone-boundary point k = (0.5, 0, 0)", "distance_to_the_next_valence_band_eV": 0.65}, "ground_state": {"method": "r²SCAN+rVV10", "program": "dft", "energy_above_hull_meV_per_atom": 6, "magnetic_order": "none"}, "run_times": {"this_property": ["r²SCAN+rVV10 single point with band energies, 6 runs (8 atoms, 32 k-points): from 6 s (bands at 52 k-points) to 31 s (bands at 320 k-points) on 16 vCPUs, summing to 88 s.", "BoltzTraP2, band interpolation and Boltzmann transport (8 atoms, 2 bands, 815 irreducible k-points): 30 s on 4 vCPUs (AMD EPYC).", "Together these used 25 vCPU-minutes."]}}